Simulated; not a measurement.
{"step": "a step that breaks N267–H270 and forms Ga138–H270, which the search gave in place of Ga• + NH₃ → Ga–NH₂ + H", "site": "a dangling bond on Ga, backed by three N", "place": "0.6 Å into the Al₀.₂₅Ga₀.₇₅N from interface 1, the metal face, (0001), of Al₀.₂₅Ga₀.₇₅N under SiO₂", "stack": "SiO₂ on the polar faces of Al₀.₂₅Ga₀.₇₅N", "model": "The clean cell has 266 atoms and is 11.5 × 11.5 Å in the plane. It repeats 12 Å of Al₀.₂₅Ga₀.₇₅N and 13 Å of amorphous SiO₂, with no vacuum. In the plane the Al₀.₂₅Ga₀.₇₅N has r²SCAN's lattice constant of GaN (a = 3.184 Å). About a quarter of each plane's cations are Al, at random, but its band edges are an ordered alloy's. The film is one small, fully bonded network of about 2.3 g/cm³, which stands in for the glass. Interface 1 has nine Ga–O and three Al–O bonds to the film. Interface 2 has seven N–Si and four N–Ga bonds to the film, with four Ga atoms in the film beside it. Both faces' bonding was chosen by counting electrons, to fill every bond and to offset the crystal's polarisation. The cell has one threefold Al atom and three threefold O atoms. The cell began with the bonds of a model of SiO₂ on the polar faces of GaN. That is one of 48 networks that were annealed by switching bonds under a model of springs, with six H atoms on chosen sorts of site. The learned potential PET-MAD relaxed the lowest, and r²SCAN chose among eight for a low energy, a clean gap, a small field in the channel and a usual density. The cell was aged until 47 anneals and pushes with PET-MAD proposed nothing that r²SCAN put 0.01 eV lower. r²SCAN then relaxed its atoms and its period. A real interface has many local structures, and this is only one.", "method": "Plane-wave PAW DFT in our DFT code, with waves that fade out about a cutoff of 510 eV and end at 561, the one k-point (¼, ¼, ¼) and 0.01 eV of Gaussian smearing. A model of springs sketched routes for this step, with its possible partners and the sides from which they meet. A learned potential followed those, and proposed 4 routes. The meta-GGA r²SCAN took a single point at each one's top, and relaxed the ends of each, with all atoms free in a fixed lattice. It ran a climbing-image nudged elastic band of five inner images on 2 of them, and the one with about the lowest top is given, with a preference for the named bonds and for low ends. The screened hybrid HSE06 then relaxed that route's ends and band again. The values in the double range-separated hybrid HISS and the long-range corrected hybrid LC-ωPBE are single points on HSE06's structures. The values in r²SCAN+rVV10 and the GGA RPBE are single points on r²SCAN's structures. The periodic images of each stage's fitted dipole are removed by this study's own model of layered dielectrics. Every functional's start, top and end were solved with a search for lower electronic states. This is one step at one site of one model, and another mechanism can be lower. The energies have no vibrations, tunnelling or temperature.", "known_errors": "Against 10 measured activation energies of H₂'s reaction with dangling bonds and of the H's loss, with zero-point terms, HSE06 was 0.35 eV off on average (16% of their size). That missed our marks, but beat predicting no change between like cases. The others' mean misses were: HISS 0.36 eV (17%), r²SCAN 0.39 eV (18%). At the Si and Ge of a channel, its barriers counted from H₂ in the gas were on average 0.33 eV too low (21%), and its energies to free an H atom 0.48 eV too high (18%). Some of the measured barriers count from H₂ dissolved in the oxide, which could move that first error by 0.1 eV (6%) either way. Those are all in Si, SiGe, SiC or SiO₂, and no other material's, passivant's or step's energy was checked. In 162 cases drawn at random, a wider search from another seed found a top over 0.1 eV lower in r²SCAN for 11, by up to 1.05 eV (65% of its barrier). In 124 cases, VASP's r²SCAN barrier on the same structures differed by 0.01 eV on average (0.9%). A site alone was relaxed once from the clean stack's structure, with no search for lower forms. ", "notes": ["The path was begun for the named step, so a more direct one between these ends can be much lower.", "In HSE06 and r²SCAN the H that is given off ends bonded to Ga138, and not as a free atom."], "conventions": "The reaction energy is the end's less the start's. Each is this route's own local minimum, with the reactants or the products side by side, and their lowest form can lie well under it. Atoms keep their numbers in the clean stack, but for added ones and the site's own H, which follow those, and z runs across the layers. Each near atom is given in one periodic image, so a bond may cross the cell's edge. An IAO charge is an atom's charge in our DFT code's intrinsic atomic orbitals.", "bonds_in_HSE06": {"broken": ["N267–H270"], "formed": ["Ga138–H270"]}, "barrier_eV": {"HSE06": 1.48, "HISS": 1.46, "LC-ωPBE": 1.47, "r²SCAN": 1.33, "r²SCAN+rVV10": 1.32, "RPBE": 1.44}, "reverse_barrier_eV": {"HSE06": 0.05, "HISS": 0.09, "LC-ωPBE": 0.09, "r²SCAN": 0.05, "r²SCAN+rVV10": 0.05, "RPBE": 0.08}, "reaction_energy_eV": {"HSE06": 1.44, "HISS": 1.37, "LC-ωPBE": 1.38, "r²SCAN": 1.27, "r²SCAN+rVV10": 1.27, "RPBE": 1.36}, "eV over the neutral dangling bond alone and NH₃ in the gas": {"start": {"HSE06": -1.01, "HISS": -1.25, "LC-ωPBE": -1.21, "r²SCAN": -1.22, "r²SCAN+rVV10": -1.48, "RPBE": -0.2}, "top": {"HSE06": 0.48, "HISS": 0.2, "LC-ωPBE": 0.26, "r²SCAN": 0.1, "r²SCAN+rVV10": -0.16, "RPBE": 1.24}, "end": {"HSE06": 0.43, "HISS": 0.11, "LC-ωPBE": 0.17, "r²SCAN": 0.05, "r²SCAN+rVV10": -0.21, "RPBE": 1.17}}, "agreement_of_the_functionals": {"spread_of_the_barrier": "0.16 eV, or 11% of HSE06's barrier", "all_give_the_reaction_energy_one_sign": true}, "paths": {"HSE06": {"distance_along_it_angstrom": [0.0, 0.87, 1.56, 2.36, 3.13, 3.84, 4.76], "uncorrected_energy_eV": [0.0, 0.02, 0.14, 0.72, 1.48, 1.47, 1.44], "lengths_angstrom": {"Ga138–N267": [3.35, 3.2, 3.09, 2.83, 3.03, 3.25, 3.45], "Ga138–H270": [3.03, 2.77, 2.4, 1.94, 1.58, 1.54, 1.53], "N267–H270": [1.02, 1.02, 1.03, 1.16, 2.14, 2.66, 2.93]}}, "r²SCAN": {"distance_along_it_angstrom": [0.0, 0.82, 1.51, 2.24, 2.96, 3.67, 4.57], "uncorrected_energy_eV": [0.0, 0.02, 0.12, 0.55, 1.33, 1.3, 1.27], "lengths_angstrom": {"Ga138–N267": [3.34, 3.2, 3.09, 2.86, 3.02, 3.23, 3.43], "Ga138–H270": [2.99, 2.75, 2.4, 1.98, 1.6, 1.54, 1.53], "N267–H270": [1.02, 1.02, 1.03, 1.12, 2.03, 2.64, 2.91]}}}, "hydrogen's_vibrations_in_r²SCAN": {"moving_atoms_with_all_others_held": ["H270"], "harmonic_modes_per_cm": {"start": [1035, 1201, 3302], "top": [219, 688, 1734], "end": [567, 607, 2119]}, "note": "The top's unstable mode needs atoms that are held here, so it isn't among these, and the top's zero-point term keeps a mode too many.", "zero_point_energy_to_add_eV": {"barrier": {"H": -0.18, "D": -0.127}, "reverse_barrier": {"H": -0.04, "D": -0.029}, "reaction_energy": {"H": -0.139, "D": -0.098}}}, "rates": {"about": "Estimates as (kT/h) exp(−barrier/kT), with any zero-point term above, and with no entropy or tunnelling. They are for atoms that already lie as at that end, so the supply of a reactant isn't in them. A barrier under 0.15 eV has none, nor has a path with no top between its ends, or an end that is held or that lies over a dip. The isotope ratio is from the harmonic partition functions of the modes above. An error of 0.1 eV is a factor of 18 at 125 °C, and of 6 at 400 °C.", "forward at 125 °C": {"log10_per_second": {"HSE06": -3.5, "HISS": -3.3, "LC-ωPBE": -3.4, "r²SCAN": -1.6, "r²SCAN+rVV10": -1.5, "RPBE": -3.0}, "spread_in_decades": 2.0, "rate_over_that_with_D_for_every_moving_H": 3.5}, "forward at 400 °C": {"log10_per_second": {"HSE06": 3.4, "HISS": 3.6, "LC-ωPBE": 3.5, "r²SCAN": 4.5, "r²SCAN+rVV10": 4.6, "RPBE": 3.7}, "spread_in_decades": 1.2, "rate_over_that_with_D_for_every_moving_H": 1.9}}, "electrons_in_HSE06": {"gap of Al₀.₂₅Ga₀.₇₅N, eV": 3.72, "start": {"iao_charges": {"N267": -0.73, "H268": 0.33, "H269": 0.35, "H270": 0.32, "Ga138": 0.58}, "hirshfeld_spins": {"Ga138": 0.51}, "localised orbitals over the valence edge of Al₀.₂₅Ga₀.₇₅N": [{"eV": 2.31, "spin": "up", "filling": 1.0, "largest_shares": {"Ga138": 0.48, "N122": 0.08, "N124": 0.08, "N125": 0.08}}, {"eV": 4.19, "spin": "down", "filling": 0.0, "largest_shares": {"Ga138": 0.17, "N124": 0.04, "N125": 0.04, "N122": 0.03}}]}, "top": {"iao_charges": {"N267": -0.54, "H268": 0.33, "H269": 0.35, "H270": -0.09, "Ga138": 0.71}, "hirshfeld_spins": {"N267": 0.64}, "localised orbitals over the valence edge of Al₀.₂₅Ga₀.₇₅N": [{"eV": -0.24, "spin": "up", "filling": 1.0, "largest_shares": {"H270": 0.21, "N122": 0.1, "N124": 0.06, "Ga138": 0.05}}, {"eV": 2.31, "spin": "down", "filling": 0.0, "largest_shares": {"N267": 0.51, "H270": 0.14}}]}, "end": {"iao_charges": {"N267": -0.49, "H268": 0.33, "H269": 0.35, "H270": -0.12, "Ga138": 0.67}, "hirshfeld_spins": {"N267": 0.73}, "localised orbitals over the valence edge of Al₀.₂₅Ga₀.₇₅N": [{"eV": -0.24, "spin": "up", "filling": 1.0, "largest_shares": {"H270": 0.23, "N122": 0.1, "N124": 0.06, "N125": 0.05}}, {"eV": -0.23, "spin": "down", "filling": 1.0, "largest_shares": {"H270": 0.23, "N122": 0.1, "N124": 0.06, "N125": 0.05}}, {"eV": 2.11, "spin": "down", "filling": 0.0, "largest_shares": {"N267": 0.59}}]}}, "ends_in_HSE06": {"start": [{"atom": "N267", "bonds_angstrom": {"H268": 1.016, "H270": 1.019, "H269": 1.022, "Al136": 1.932}, "bond_angles_degrees": [102.3, 106.3, 108.1, 109.3, 114.0, 116.2]}, {"atom": "H268", "bonds_angstrom": {"N267": 1.016}}, {"atom": "H269", "bonds_angstrom": {"N267": 1.022}}, {"atom": "H270", "bonds_angstrom": {"N267": 1.019}}, {"atom": "Ga138", "bonds_angstrom": {"N122": 1.973, "N125": 1.991, "N124": 1.991}, "bond_angles_degrees": [104.8, 106.3, 109.5]}], "end": [{"atom": "N267", "bonds_angstrom": {"H269": 1.019, "H268": 1.023, "Al136": 1.915}, "bond_angles_degrees": [109.4, 119.9, 130.8]}, {"atom": "H268", "bonds_angstrom": {"N267": 1.023}}, {"atom": "H269", "bonds_angstrom": {"N267": 1.019}}, {"atom": "H270", "bonds_angstrom": {"Ga138": 1.532}}, {"atom": "Ga138", "bonds_angstrom": {"H270": 1.532, "N122": 1.951, "N124": 1.967, "N125": 1.98}, "bond_angles_degrees": [106.2, 106.3, 109.8, 110.5, 111.1, 112.8]}]}, "near_atoms_in_HSE06_angstrom": {"start": {"H270": [-0.53, -1.75, 0.54], "Ga138": [0.24, 0.4, -1.44], "H268": [-1.96, -1.12, 0.79], "N267": [-1.51, -1.87, 0.29], "O266": [0.81, -0.84, 1.93], "H269": [-1.84, -2.74, 0.71], "O259": [0.16, 1.69, 2.08], "N122": [-1.52, -0.13, -2.13], "Si198": [-0.15, 0.23, 2.71], "O151": [2.3, -1.66, -0.08], "N124": [1.53, -0.82, -2.34], "N125": [0.68, 2.24, -2.07], "Si191": [2.32, -1.34, 1.53], "O152": [-2.83, 1.48, 0.25], "Al136": [-1.9, -1.89, -1.61], "O226": [-1.7, -0.3, 2.65], "Ga137": [1.25, -2.56, -1.6], "O229": [2.21, 2.58, 0.57], "Ga140": [3.24, -0.47, -1.52], "Ga143": [2.42, 2.69, -1.26], "N121": [-0.56, -3.18, -2.07], "Si189": [-3.27, -0.7, 2.94], "O242": [-4.17, 0.33, 2.13], "O228": [-3.53, -2.19, 2.32], "O153": [-3.48, -3.84, 0.24], "Si185": [-4.43, -2.89, 1.14], "Ga142": [-1.01, -5.0, -1.41], "O154": [-0.75, -5.49, 0.33]}, "top, those over 0.1 Å from the start": {"H270": [0.0, 0.0, 0.0], "Ga138": [0.15, 0.36, -1.54], "H268": [-1.92, -0.54, 0.58], "N267": [-1.59, -1.43, 0.2], "O266": [0.89, -0.85, 2.03], "H269": [-1.2, -1.99, 0.94], "N122": [-1.59, -0.13, -2.22], "O226": [-1.63, -0.28, 2.72], "O228": [-3.4, -2.19, 2.3], "O153": [-3.3, -3.75, 0.13], "Si185": [-4.28, -2.88, 1.1]}, "end, those over 0.1 Å from the start": {"H270": [0.23, 0.31, 0.05], "H268": [-1.57, -1.27, 0.99], "N267": [-1.56, -2.0, 0.27], "O266": [0.9, -0.83, 2.03], "H269": [-1.33, -2.89, 0.7], "O153": [-3.4, -3.79, 0.19], "O154": [-0.7, -5.4, 0.35]}}, "other_routes_in_r²SCAN": ["Its top lies 0.33 eV over the given one's."], "run_times": ["r²SCAN relaxation in our DFT code (266 atoms): 43 s on 16 vCPUs (AMD EPYC).", "r²SCAN single point with a search for lower states in our DFT code, 5 runs (265 to 269 atoms): 146 to 1,030 s each on 16 vCPUs (AMD EPYC, Intel Xeon).", "sketches of the reaction's routes from a model of springs: 6 s on 2 vCPUs (AMD EPYC).", "searches for saddles and their ends with a learned potential, and not DFT (269 atoms): 95 s on one shared H100.", "r²SCAN single point in our DFT code, 4 runs (269 atoms): 89 to 243 s each on 16 vCPUs (AMD EPYC, AMD EPYC 9R45, Intel Xeon, Intel Xeon Platinum 8488C).", "r²SCAN relaxation of a reaction's end in our DFT code, 9 runs (265 to 269 atoms): 151 to 720 s each on 16 vCPUs (AMD EPYC, Intel Xeon).", "r²SCAN elastic band in our DFT code, 2 runs (269 atoms): 1,595 to 2,219 s each on 32 vCPUs (Intel Xeon).", "HSE06 relaxation in our DFT code (266 atoms): 25 s on one H100.", "HSE06 single point with a search for lower states in our DFT code (266 atoms): 35 s on one H200.", "HSE06 relaxation of a reaction's end in our DFT code, 2 runs (265 to 269 atoms): 24 s each on one H100.", "HSE06 relaxation of a reaction's end in our DFT code (269 atoms): 491 s on 32 vCPUs (Intel Xeon).", "HSE06 elastic band in our DFT code (269 atoms): 26,084 s on 32 vCPUs (Intel Xeon).", "HSE06 single point with a search for lower states in our DFT code, 4 runs (265 to 269 atoms): 37 to 43 s each on one H100.", "HISS single point with a search for lower states in our DFT code, 5 runs (265 to 269 atoms): 52 to 73 s each on one H100.", "RPBE single point with a search for lower states in our DFT code, 5 runs (265 to 269 atoms): 142 to 350 s each on 16 vCPUs (AMD EPYC, Intel Xeon).", "r²SCAN+rVV10 single point with a search for lower states in our DFT code, 5 runs (265 to 269 atoms): 160 to 367 s each on 16 vCPUs (AMD EPYC, Intel Xeon).", "LC-ωPBE single point with a search for lower states in our DFT code, 4 runs (265 to 269 atoms): 81 to 88 s each on one H100.", "LC-ωPBE single point with a search for lower states in our DFT code (266 atoms): 67 s on one H200.", "r²SCAN displacements of hydrogen in our DFT code, 3 runs (269 atoms): 474 to 690 s each on 16 vCPUs (AMD EPYC 9755, Intel Xeon)."]}